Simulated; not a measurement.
{"formula": "Rb2Sc2PaS6", "space_group": "C2/m", "property": "effective masses", "method": {"name": "r²SCAN+rVV10 without spin–orbit coupling or phonons, as the bare bands' conductivity masses, averaged over each edge's carriers at 300 K", "program": "The DFT code and BoltzTraP2 26.3.1", "known_error": "We have no test on magnets or on bands as narrow as its holes', whose masses depend strongly on the functional, and whose real carriers often hop as small polarons."}, "notes": ["A carrier's mass is the harmonic mean over directions.", "The distance to the next band is the least at one k-point, among the states within 0.1 eV of the edge.", "A density-of-states mass is that of one band with both spins which would hold as many carriers.", "The moments are held in their order, which a real crystal may have lost at 300 K. Another order, even of nearly the same energy, can halve or double a heavy mass.", "Values are capped at 50 mₑ. A heavier mass is only rough, and the interpolation's noise can make it far too light.", "In reality an actinide's 5f bands are much changed by spin–orbit coupling and by correlation, which are left out, so the figures for any edge that is made of them are only a rough guide.", "Coordinates of k are in the reciprocal axes of the conventional cell.", "The remaining notes are on the crystal's structure and ground state.", "Few compounds of Pa have been made, so a missing competing phase is likelier than usual.", "A partly filled 5f shell has several states in r²SCAN, and a calculation can end in one that is up to 0.1 eV per atom above the lowest, with another gap and another ranking of the magnetic orders.", "r²SCAN puts the filled 5f levels of protactinium too high and the empty ones too low, so the real gap may be much wider than r²SCAN's.", "The ground state's two gaps alone don't show whether spin–orbit coupling has inverted the bands.", "With spin–orbit coupling a gap in r²SCAN+rVV10 is usually too narrow, unless the bands are inverted, so it needn't be nearer the real one than the gap without.", "r²SCAN+rVV10 can choose the wrong magnetic order, or give one to a crystal that really has none."], "caution": "Some of these results are doubtful; see the notes after them.", "structure": {"cell": {"a": 6.672, "b": 11.631, "c": 8.059, "beta": 105.94}, "sites": [["Rb", "4g", 0, 0.1656, 0], ["Sc", "4h", 0, 0.3334, 0.5], ["Pa", "2c", 0, 0, 0.5], ["S", "4i", 0.2853, 0, 0.315], ["S", "8j", 0.2329, 0.1729, 0.6841]], "relaxed_in": "r²SCAN+rVV10", "starting_structure": "a calculated one from the Alexandria database"}, "values": {"electron_mass_mₑ": 1.5, "electron_masses_by_direction_mₑ": {"at 9° from a": 1.2, "along b": 1.6, "at 9° from the normal to the ab plane": 1.9}, "electron_density_of_states_mass_mₑ": 1.8, "effective_density_of_conduction_states_at_300_K_per_cm3": 5.8e+19, "conduction_bottom_at": "zone-boundary point k = (0.5, 0.5, −0.5)", "distance_to_the_next_conduction_band_of_its_spin_eV": 0.12, "distance_to_the_conduction_bottom_of_the_other_spin_eV": 0.09, "hole_mass_mₑ": 30, "hole_masses_by_direction_mₑ": {"at 2° from a": 17, "along b": 28, "at 2° from the normal to the ab plane": "over 50"}, "hole_density_of_states_mass_mₑ": 9.0, "effective_density_of_valence_states_at_300_K_per_cm3": 6.7e+20, "valence_top_at": "Γ", "distance_to_the_next_valence_band_of_its_spin_eV": 2.31, "distance_to_the_valence_top_of_the_other_spin_eV": 2.23}, "ground_state": {"method": "r²SCAN+rVV10", "program": "dft", "energy_above_hull_meV_per_atom": 10, "magnetic_order": "ferromagnetic", "kind_of_order_is_decided_in_this_method": false}, "notes_on_the_results": {"notes": ["Holes, whose edge lies at Γ: 17.2 mₑ at 2° from a, 28.2 along b and 180 at 2° from the normal to the ab plane, with a harmonic mean of 30.2. Their density-of-states mass, that of one band with both spins which would hold as many carriers as all their valleys do, is 8.97 mₑ. At the edge's own wavevector, the next band of its spin lies 2.31 eV lower. Among the states within 0.1 eV of the edge, that vertical distance is no smaller. The other spin's edge lies about 2.23 eV lower.", "HSE06 puts the valence top at zone-boundary point k = (0, 1, 0), so the holes' masses may differ from these.", "The gap of these bands, 0.30 eV, is well under HSE06's, 1.65, so their edges may be other states than the real ones, or have other shapes.", "The remaining notes are on the crystal's structure and ground state.", "The ground state's moments on protactinium are the spins alone, without the orbital moments that spin–orbit coupling brings. The real moments on protactinium, and their order, may be quite different, or they may vanish.", "The magnetic order is undecided, since the lowest states are too close to rank with confidence."]}, "run_times": {"this_property": ["r²SCAN+rVV10 single point with band energies, 6 runs (11 atoms, 160 k-points, spin-polarised): from 17 s (bands at 16 k-points) to 41 s (bands at 320 k-points) on 16 vCPUs (AMD EPYC), summing to 2.8 min.", "BoltzTraP2, band interpolation and Boltzmann transport (11 atoms, 7 bands, 578 irreducible k-points): 38 s on 4 vCPUs (AMD EPYC).", "Together these used 48 vCPU-minutes."]}}